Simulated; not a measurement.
{"formula": "CsLuFeS3", "space_group": "Cmcm", "property": "orbital make-up of the electronic states", "method": {"name": "r²SCAN+rVV10, with Löwdin's projections of the states", "program": "our DFT code", "known_error": "In our tests on 61 crystals, our DFT code and VASP agreed within 0.05 eV on a centre and 1 point on a share nine times in ten, but another choice of orbitals often changes a share by 10 to 60% of itself, and typically moves a centre by 0.1 eV, or by 0.3 for an early metal's d and 0.7 for a metal's p."}, "notes": ["Our DFT code projects the states on free atoms' orbitals, made orthogonal by Löwdin's method, and our own script averages over energy, so counts and shares are approximate.", "A shell's centre is the mean energy of the middle 80% of its filled states, over all its element's atoms, and its marks are the means around their 10% and 90% points. Its count includes its share of the bonds, so a formally empty shell has one too.", "Energies are from the valence-band top, and states are counted down to −12 eV, or −17 for Cs 5p, Lu 5d and S 3p. A shell may have gaps between its marks, so its centre is a mean and needn't be a level. Weight in a distant band can pull a mark far out, and the centre too.", "The shares of the highest filled and the lowest empty state are means over any states that are degenerate with them. Those within 0.3 eV can differ, since a flatter band nearby can outweigh that state.", "The rest of the states lies in shells that aren't named, such as most elements' outer s, or in no orbital, as between the atoms. Most metals' empty p shells aren't projected on, so their neighbours' counts and shares take in part of that weight.", "The empty d shell of Cs isn't projected on, so the other atoms' shares take in part of that weight.", "The d shell of Lu is wide enough to take in part of the neighbours' states, so its weight in the filled states can be too high.", "r²SCAN puts Lu's filled 4f levels too high, so their centre is too shallow.", "These states are calculated without spin–orbit coupling, which would split Cs 5p and Lu 4f.", "The remaining notes are on the crystal's structure and ground state.", "r²SCAN's large moments can open a gap in a chalcogenide or pnictide of Fe, Co or Ni that is really a metal, as FeSe is, though a real gap may also be over twice as wide.", "r²SCAN+rVV10 can choose the wrong magnetic order, or give one to a crystal that really has none.", "r²SCAN puts the magnetic metals Cr, Fe and Co too low in energy beside many of their compounds, so this crystal's energy above the hull may be too high."], "values": {"filled_shells": {"Cs 5p": {"electrons_per_atom": 6.0, "centre_eV": -9.05, "lower_mark_eV": -9.5, "upper_mark_eV": -8.6}, "Lu 5d": {"electrons_per_atom": 2.0, "centre_eV": null, "lower_mark_eV": null, "upper_mark_eV": -2.0}, "Lu 4f": {"electrons_per_atom": 14.0, "centre_eV": -4.97, "lower_mark_eV": -5.1, "upper_mark_eV": -4.9}, "Fe 3d": {"electrons_per_atom": 6.4, "centre_eV": -3.62, "lower_mark_eV": -5.3, "upper_mark_eV": -0.9}, "S 3p": {"electrons_per_atom": 4.9, "centre_eV": -3.49, "lower_mark_eV": -5.4, "upper_mark_eV": -1.8}}, "shares_within_0.3_eV_of_the_valence_band_top_percent": {"Fe 3d": 71, "S 3p": 21, "Lu 5d": 5, "the rest": 3}, "shares_within_0.3_eV_of_the_conduction_band_bottom_percent": {"Fe 3d": 73, "Lu 5d": 12, "S 3p": 9, "the rest": 6}, "shares_of_the_highest_filled_state_percent": {"Fe 3d": 71, "S 3p": 27, "the rest": 2}, "shares_of_the_lowest_empty_state_percent": {"Fe 3d": 63, "Lu 5d": 23, "S 3p": 10, "the rest": 4}}, "structure": {"cell": {"a": 3.919, "b": 15.396, "c": 10.202}, "sites": [["Cs", "4c", 0, 0.2589, 0.25], ["Lu", "4a", 0, 0, 0], ["Fe", "4c", 0, 0.531, 0.25], ["S", "4c", 0, 0.9462, 0.25], ["S", "8f", 0, 0.3878, 0.5605]], "relaxed_in": "r²SCAN+rVV10", "starting_structure": "a calculated one from the Open Quantum Materials Database"}, "ground_state": {"method": "r²SCAN+rVV10", "program": "our DFT code", "energy_above_hull_meV_per_atom": 25, "magnetic_order": "antiferromagnetic"}, "notes_on_the_results": {"notes": ["Part of Lu 5d lies far down, among the s bands, which pull its lower mark down to −13.2 eV, and can pull its centre too, which comes out at −5.06 eV, so neither is given as a value.", "The highest energy at which Cs 5p holds most of the states is −8.55 eV, and the next band begins 2.45 eV above that."]}, "run_times": {"this_property": ["Our DFT code, r²SCAN+rVV10 single point with density of states (24 atoms, 48 k-points, 384-point k-mesh for the density of states, spin-polarised): 3.7 min on 16 vCPUs (Intel Xeon)."]}}